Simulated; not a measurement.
{"formula": "AgZnPS4", "space_group": "Pna2_1", "property": "point defect", "of": {"defect": "Sr on Ag's site"}, "method": {"name": "r²SCAN supercell at one k-point, searched from several starting structures in PBEsol, corrected for its size, and set against HSE06's band edges", "program": "VASP 6.6.1, with our DFT code for the band edges and the permittivity, and pydefect 0.10.1 for the correction"}, "notes": ["Charges from +1 to −1 were calculated, in a supercell of 56 atoms whose images lie 9.8 Å apart. There, at one mean-value k-point, away from Γ, VASP relaxed eleven defect structures with PBEsol, and then, with r²SCAN, the best at each charge that the defect held. A relaxation stops, often at its first step in the second functional, once it is predicted to gain under 4 meV more in the first or 8 meV in the second, and that gain is counted. One that runs out of steps may have up to 50 meV left. The size correction (after Kumagai and Oba) uses a static permittivity of 8.4 to 8.7 by axis.", "This Sr has its usual valence at a charge of +1, so at −1 the last electrons may be trapped on the host's atoms beside it. Only the nearest neighbours are listed, so longer bonds may be left out. HSE06 often makes so wide a gap too narrow, by a few tenths of an eV or, in the widest, by over 2 eV, so levels may lie further from one edge or both than is given, and one just inside the true gap may be missed. The edges' error also passes into the formation energies of charged states, and of those with a shallow or localised carrier.", "The remaining notes are on the crystal's structure and ground state.", "r²SCAN puts Cu's and Ag's filled d levels too high, so such a compound's gap is typically 0.6 to 1.1 eV too narrow, and can close."], "structure": {"cell": {"a": 12.589, "b": 7.609, "c": 6.117}, "sites": [["Ag", "4a", 0.0731, 0.2195, 0], ["Zn", "4a", 0.1589, 0.4846, 0.4966], ["P", "4a", 0.0952, 0.7314, 0.9945], ["S", "4a", 0.0624, 0.2326, 0.4133], ["S", "4a", 0.113, 0.7482, 0.3295], ["S", "4a", 0.168, 0.9465, 0.8549], ["S", "4a", 0.1696, 0.5099, 0.881]], "relaxed_in": "r²SCAN", "starting_structure": "a measured one from the Crystallography Open Database"}, "values": {"host_band_gap_eV": 3.4, "stable_charges": [1, -1], "transition_levels": [{"charges": "+1/-1", "above_valence_band_eV": 2.44, "below_conduction_band_eV": 0.96}], "formation_energy_with_fermi_level_at_valence_band_top_eV": {"+1": 0.39, "0": 2.98, "-1": 5.28}, "formation_energy_with_fermi_level_in_mid_gap_eV": 2.09, "growth_for_these_energies": {"favours_the_defect": "most", "chemical_potentials_from_elements_at_0_K_eV": {"Sr": -5.8, "Ag": -0.51}, "in_equilibrium_with": ["solid ZnS from the Materials Project", "solid Sr₂P₂S₆ from the Materials Project"]}, "capture_of_a_carrier": {"charge_before": -1, "captures": "hole", "zero_phonon_line_eV": 2.3, "relaxation_energy_eV": 0.69, "mean_phonon_energy_meV": 23, "huang_rhys_factor": 29.9, "classical_barrier_to_nonradiative_capture_eV": 0.94, "emission_peak_if_radiative_eV": 1.61, "emission_width_at_300_K_eV": 0.46}}, "ground_state": {"method": "r²SCAN", "program": "our DFT code", "energy_above_hull_meV_per_atom": 0, "magnetic_order": "none"}, "notes_on_the_results": {"notes": ["Aligned by the mean electrostatic potential, HSE06's valence-band top lies 0.48 eV below r²SCAN's, and its conduction-band bottom 0.27 eV above r²SCAN's, whose gap is 2.64 eV with the supercell's settings. Unless it is said below, a deep level stays put while those edges move, so its depth changes by that edge's shift.", "The level (+1/−1) takes more than one electron at once (negative U), and there the charge 0 lies 0.14 eV higher.", "At a charge of +1, it has 5 S at 2.82 to 3.18 Å, where Ag had 4 S at 2.53 to 2.62 Å, and lies 0.4 Å off the site. At a charge of −1, it has 6 S at 2.84 to 3.32 Å, where Ag had 4 S at 2.53 to 2.62 Å, and lies 0.6 Å off the site, and one S atom has moved 0.9 Å off its site.", "At a charge of −1 the defect can capture a hole from the valence-band top, which frees 2.30 eV. The atoms then move, by 5.8 amu^½ Å in mass-weighted distance, and give 0.69 eV to phonons, so the emission peaks at 1.61 eV. Of that relaxation, 0.07 eV is the correction for the cell's size, mostly for the ions' polarisation beyond it. The motion and its forces are only those within the cell. By the forces that set off that motion, the phonons' mean energy is 23 meV, and so the Huang–Rhys factor is 30. That makes the band 0.30 eV wide at half its height in the cold, and 0.46 eV at 300 K. The two states' parabolas cross 0.94 eV up, which is the classical barrier to capture without light. Any error in HSE06's gap passes into these energies. This capture is at the level (0/−1), 2.30 eV above the valence-band top and 1.09 eV below the conduction-band bottom. That isn't among the levels above, since the state at a charge of 0 misses being stable by 0.14 eV where it comes nearest. In that state, with one unpaired electron and 84% of the atoms' spin on two S and one P, it has 6 S at 2.84 to 3.31 Å, where Ag had 4 S at 2.53 to 2.62 Å, and lies 0.6 Å off the site. Stiff modes rule the phonons' mean energy, so the Huang–Rhys factor is a lower bound. In our tests in GaN, this method's emission peaks were 0.15 to 0.9 eV too low."], "on_the_method": {"known_error": "Twenty donors' levels were 0.15 eV from measured ones on average, but the seven deeper than 0.1 eV were 0.4 off and the worst 1.4; formation energies were 0.5 eV off for Schottky and Frenkel pairs, nearly all in halides, and a like calculation of neutral oxygen vacancies was 0.8 eV off."}}, "run_times": {"this_property": ["Our DFT code, r²SCAN single point (28 atoms, 18 k-points): 26 s on 4 vCPUs (AMD EPYC).", "Our DFT code, HSE06 single point with band energies (28 atoms, 18 k-points, bands at 5 k-points): 3.5 min on 32 vCPUs (AMD EPYC).", "Our DFT code, r²SCAN single point with band energies (28 atoms, 32 k-points, bands at 4 k-points): 37 s on 4 vCPUs (AMD EPYC).", "Our DFT code, r²SCAN DFPT Γ-point phonons, permittivity and Born charges with their ground state (28 atoms, 36 k-points, further k-points of its own for the field's response): 5.1 min on 16 vCPUs (AMD EPYC).", "pydefect, finite-size charge corrections, 11 runs: 2 to 3 s each on 4 vCPUs (Intel Xeon), summing to 23 s.", "Its runs, timed or not, include those on the perfect crystal, and any on an element, but not those behind its hull of competing phases."]}}